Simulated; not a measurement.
{"molecule": "IrCp(C4H6)", "what": "The cross section and rate for the ionisation of (butadiene)(cyclopentadienyl)iridium by electrons, with its polarisability, in the gas", "formula": "C9H11Ir", "ligands": {"Cp": "cyclopentadienyl", "C4H6": "butadiene"}, "about": "Each species is calculated as one molecule in vacuum, in its lowest form found. Molecules are chosen to fill series, and some have never been made.", "series": ["The ions of MCp(C4H6), in the gas", "The ions of Ir(C4H6)X, in the gas", "The ions of IrCpL (L neutral), in the gas"], "method": {"structure": "The lowest form found of the neutral, a singlet, from starts that the learned potential OrbMol-v2 proposed. It was relaxed in ωB97X-D3(BJ), in PySCF.", "cross_section": "The binary-encounter-Bethe (BEB) model of Kim and Rudd (Phys. Rev. A 50, 3954), a formula with no fitted constant, on the binding and kinetic energies of Hartree–Fock orbitals from PySCF 2.15.1. Those are in def2-TZVP. The level with the largest share (83%) of the orbital that ωB97X-D3(BJ)'s ion lacks is moved to ωB97M-V's vertical ionisation energy, as is any that lies above that, and the others keep Hartree–Fock's energies, which are often too deep. The rates depend strongly on those levels, so they're rougher than the peak. It's the total over all the ions that a collision gives, but leaves out excitation followed by autoionisation. Orbitals of like energies are listed together. Atoms beyond Ne have that basis uncontracted, and SBKJC core potentials, after Huo and Kim (Chem. Phys. Lett. 319, 576). Ionisation from those cores is left out.", "on_G₀W₀'s_levels": "The same sum, on ωB97X-D3(BJ)'s orbitals in that basis, with their binding energies from PySCF's G₀W₀ (density-fitted, by analytic continuation), and with no level moved. Each estimates a band of the photoelectron spectrum, without spin–orbit coupling, though beyond about 20 eV a real band often breaks up into satellites. Levels that DFT puts deeper than 40 eV only keep DFT's energies, and are marked so. A level's make-up is Löwdin's, in the free atoms' orbitals.", "dipole_and_polarisability": "ωB97M-V without its VV10 term, in PySCF, with all electrons in x2c-TZVPPall and diffuse functions. The polarisability is the electronic part alone, from the dipole in small static fields."}, "checks_against_measurements": ["On 1 measured peak cross section of a transition metal's compound, BEB on Hartree–Fock's levels is off by 0.30 Å² (2.0%), but that is too few to judge. BEB on G₀W₀'s levels is off by 9.7%.", "The rates, and the cross sections away from the peak, aren't checked.", "On 23 measured first photoelectron bands of transition metals' compounds (mostly closed shells), G₀W₀ is off by a mean of 0.25 eV (2.6%) and at most 0.7 eV, which passes the limit of 5% that was set beforehand. Their deeper levels aren't checked.", "On 16 measured polarisabilities (of hydrides, halides, three metallocenes and OsO4), ωB97M-V is off by a mean of 0.31 Å³ (3.6%), which passes the limit of 6% that was set beforehand, as do its trends. It had no case like this one, so this counts as unchecked."], "vertical_ionisation_energy_eV": {"ωB97M-V": 7.29, "PBE0-D3(BJ)": 7.22, "r²SCAN-D4": 7.15, "B2GP-PLYP-D3(BJ)": 7.34}, "Hartree–Fock_orbitals_[binding_eV,kinetic_eV,electrons]": [[7.7, 34.3, 2, "moved to the ionisation energy"], [8.8, 33.6, 2], [9.9, 54.0, 2], [10.2, 50.5, 2], [10.5, 54.3, 2], [11.1, 38.8, 4], [12.1, 30.1, 2], [13.9, 33.8, 2], [14.0, 29.5, 2], [14.7, 35.4, 6], [15.3, 28.0, 2], [15.7, 33.3, 4], [16.5, 28.3, 2], [18.3, 27.3, 2], [19.4, 34.2, 2], [19.8, 26.8, 2], [20.5, 35.8, 4], [23.2, 35.6, 2], [26.0, 39.6, 2], [26.7, 41.2, 4], [29.9, 39.4, 2], [32.5, 37.7, 2], [66.0, 60.0, 6], [113.5, 45.7, 2], [305.9, 435.9, 18]], "BEB_cross_section_Å²": {"8 eV": 0.188, "10 eV": 0.942, "12 eV": 2.41, "15 eV": 5.19, "20 eV": 10.6, "30 eV": 18.6, "50 eV": 25.2, "70 eV": 26.5, "100 eV": 25.8, "200 eV": 20.4, "500 eV": 12.0, "1000 eV": 7.29}, "its_peak": {"eV": 74, "Å²": 26.5}, "BEB_rate_coefficient_for_Maxwellian_electrons_m³_per_s": {"kT = 2 eV": {"value": 1.3e-15, "with_the_methods'_highest_and_lowest_ionisation_energies": [1.3e-15, 1.4e-15]}, "kT = 3 eV": {"value": 8e-15, "with_the_methods'_highest_and_lowest_ionisation_energies": [7.9e-15, 8.3e-15]}, "kT = 5 eV": {"value": 4.3e-14, "with_the_methods'_highest_and_lowest_ionisation_energies": [4.2e-14, 4.3e-14]}, "kT = 10 eV": {"value": 2e-13, "with_the_methods'_highest_and_lowest_ionisation_energies": [2e-13, 2e-13]}}, "on_G₀W₀'s_levels": {"G₀W₀_levels_[binding_eV,kinetic_eV,electrons,make-up]": [[7.3, 39.5, 2, "63% C 2p, 28% Ir 5d"], [8.0, 53.1, 2, "79% Ir 5d"], [8.3, 40.1, 2, "64% C 2p, 31% Ir 5d"], [8.6, 49.8, 2, "69% Ir 5d, 25% C 2p"], [8.8, 44.6, 2, "52% Ir 5d, 44% C 2p"], [10.4, 40.5, 2, "61% C 2p, 32% Ir 5d"], [10.6, 40.1, 2, "67% C 2p, 24% Ir 5d"], [11.3, 31.3, 2, "81% C 2p"], [12.7, 34.8, 2, "73% C 2p"], [12.9, 30.4, 2, "59% C 2p, 36% H 1s"], [13.4, 36.1, 6, "74% C 2p, 21% H 1s"], [13.9, 29.9, 2, "81% C 2p"], [14.2, 33.8, 4, "64% C 2p, 24% H 1s"], [14.9, 27.8, 2, "72% C 2p"], [16.6, 27.5, 2, "62% C 2p, 26% H 1s"], [17.4, 35.2, 2, "34% C 2p, 34% H 1s"], [17.8, 27.1, 2, "51% C 2p, 28% H 1s"], [18.2, 36.6, 4, "48% C 2p, 26% C 2s"], [20.3, 36.4, 2, "39% C 2s, 31% C 2p"], [22.6, 41.6, 6, "55% C 2s, 26% C 2p"], [25.4, 40.1, 2, "65% C 2s"], [27.3, 38.2, 2, "60% C 2s, 25% C 2p"], [58.8, 60.7, 4, "98% Ir 5p", "DFT's"], [59.8, 60.0, 2, "97% Ir 5p", "DFT's"], [102.3, 46.7, 2, "95% Ir 5s", "DFT's"], [280.0, 435.5, 18, "99% C 1s", "DFT's"]], "BEB_cross_section_Å²": {"8 eV": 0.178, "10 eV": 1.67, "12 eV": 3.73, "15 eV": 7.47, "20 eV": 14.1, "30 eV": 23.3, "50 eV": 30.2, "70 eV": 31.3, "100 eV": 30.1, "200 eV": 23.5, "500 eV": 13.7, "1000 eV": 8.27}, "its_peak": {"eV": 69, "Å²": 31.3}, "BEB_rate_coefficient_for_Maxwellian_electrons_m³_per_s": {"kT = 2 eV": 2e-15, "kT = 3 eV": 1.2e-14, "kT = 5 eV": 5.8e-14, "kT = 10 eV": 2.5e-13}, "agreement": "Its first level, at 7.27 eV, is 1% below ωB97M-V's vertical ionisation energy without its spin–orbit shift. Its peak is 18% above that on Hartree–Fock's levels, and its rate at kT = 3 eV is 43% above theirs."}, "in_ωB97M-V": {"dipole_moment_D": 1.4, "mean_polarisability_Å³": 19.5}, "atoms_in_ωB97X-D3(BJ)_Å": "Ir 0.000 0.000 0.000; C 0.445 0.624 2.125; C -0.866 0.061 2.014; C -0.746 -1.307 1.589; C 0.656 -1.560 1.396; C 1.387 -0.379 1.742; H 0.680 1.640 2.440; H -1.799 0.575 2.241; H -1.557 -2.024 1.473; H 1.090 -2.503 1.068; H 2.470 -0.267 1.713; C 0.388 -0.802 -1.921; C 0.915 0.541 -1.823; C -0.035 1.542 -1.441; C -1.378 1.058 -1.211; H 1.128 -1.606 -2.003; H -0.516 -0.988 -2.511; H 1.981 0.780 -1.889; H 0.291 2.560 -1.208; H -2.064 1.755 -0.717; H -1.867 0.435 -1.968", "run_times": ["ωB97X-D3(BJ) relaxations of a neutral species, with its vibrations, and its single points in four functionals and with spin–orbit coupling, and its ions at that structure, its Hartree–Fock orbitals and its dipole in small fields, in PySCF (21 atoms): 662 s on 16 vCPUs (AMD EPYC).", "ωB97X-D3(BJ) single points of a neutral and its cation, with the neutral's Hartree–Fock orbitals and G0W0 levels, in PySCF (21 atoms): 223 s on 16 vCPUs (Intel Xeon)."]}